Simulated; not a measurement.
{"formula": "K2TeCl6", "space_group": "P2_1/c", "property": "Seebeck coefficient against doping and temperature", "of": {"carriers": "electrons"}, "method": {"name": "Boltzmann equation at a constant relaxation time, on r²SCAN's bands with spin–orbit coupling and without rVV10", "program": "The DFT code and BoltzTraP2 26.3.1", "known_error": "In our only tests with gaps over 1 eV in r²SCAN, on three oxides and TiCoSb, whose gaps reach 2.2 eV, it fell short of all 14 measured coefficients, typically by a third. Our checks add no k-points between the lines that a note describes, so a value can occasionally be off by several times what they show, above all where many bands cross near an edge, as in a supercell."}, "notes": ["Each mass is that of one parabolic band with as many electrons and the same conductivity or Seebeck coefficient.", "The values without an axis are for grains of all orientations side by side. In so low a symmetry the axes are the conductivity's principal ones, which are found anew at each doping and temperature.", "While one sign of carrier conducts, the coefficient depends on how the relaxation time changes with energy, and not on its length. The second set of values has scattering in proportion to the density of states, which in doped crystals missed measurements by more, nearly always falling short, and sometimes had the wrong sign.", "The highest power factor is sought among the dopings of 10¹⁷ to 10²¹ per cm³ that give the coefficient the carriers' own sign, and leave the Fermi level within 0.5 eV of the gap.", "Doping only moves the Fermi level in the static crystal's bands, which is crude at 10²¹ per cm³. Phonon drag and polarons are left out, and whether the crystal can be so doped or so heated isn't calculated.", "The remaining notes are on the crystal's structure and ground state.", "The gap of a halide in r²SCAN+rVV10 is typically 25 to 35% too narrow, by our tests.", "With spin–orbit coupling a gap in r²SCAN+rVV10 is usually too narrow, so it needn't be nearer the real one than the gap without."], "values": {"net_doping_per_cm3": [1e+18, 1e+19, 1e+20, 1e+21], "seebeck_coefficient_microvolt_per_K": {"300 K": [-564, -369, -196, -66], "600 K": [-679, -481, -287, -105], "900 K": [-719, -520, -323, -126]}, "seebeck_coefficient_with_scattering_by_density_of_states_microvolt_per_K": {"300 K": [-468, -272, -90, -2], "600 K": [-587, -389, -196, -35], "900 K": [-649, -450, -254, -67]}, "seebeck_coefficient_by_axis_microvolt_per_K": {"best conducting": {"300 K": [-571, -376, -202, -65], "600 K": [-680, -482, -287, -102], "900 K": [-717, -519, -321, -122]}, "second": {"300 K": [-558, -362, -189, -59], "600 K": [-673, -475, -281, -103], "900 K": [-716, -518, -320, -126]}, "third": {"300 K": [-560, -366, -196, -79], "600 K": [-686, -488, -294, -116], "900 K": [-726, -528, -330, -134]}}, "conductivity_over_relaxation_time_1e18_per_ohm_m_s": {"300 K": [0.016, 0.16, 1.4, 7.8], "600 K": [0.0086, 0.085, 0.81, 5.6], "900 K": [0.0056, 0.056, 0.54, 4.2]}, "conductivity_over_relaxation_time_by_axis_1e18_per_ohm_m_s": {"best conducting": {"300 K": [0.022, 0.22, 2.0, 11], "600 K": [0.012, 0.12, 1.2, 8.1], "900 K": [0.0079, 0.079, 0.77, 5.9]}, "second": {"300 K": [0.017, 0.16, 1.4, 7.2], "600 K": [0.0083, 0.082, 0.78, 5.2], "900 K": [0.0053, 0.053, 0.51, 3.9]}, "third": {"300 K": [0.0096, 0.095, 0.81, 4.7], "600 K": [0.0052, 0.052, 0.49, 3.6], "900 K": [0.0035, 0.035, 0.34, 2.7]}}, "fermi_level_above_the_conduction_band_bottom_eV": {"300 K": [-0.1, -0.04, 0.03, 0.12], "600 K": [-0.29, -0.17, -0.05, 0.1], "900 K": [-0.5, -0.32, -0.14, 0.06]}, "conductivity_mass_in_electron_masses": {"300 K": [1.7, 1.8, 2.0, 3.6], "600 K": [3.3, 3.3, 3.5, 5.0], "900 K": [5.0, 5.1, 5.2, 6.8]}, "seebeck_mass_in_electron_masses": {"300 K": [1.7, 1.8, 2.0, 2.3], "600 K": [2.1, 2.1, 2.1, 1.9], "900 K": [1.9, 1.9, 1.9, 1.6]}, "highest_power_factor_over_relaxation_time_1e10_W_per_m_K2_s": {"300 K": 6.1, "600 K": 8.7, "900 K": 8.2}, "doping_at_that_power_factor_per_cm3": {"300 K": 3e+20, "600 K": 4e+20, "900 K": 4e+20}, "seebeck_coefficient_at_that_power_factor_microvolt_per_K": {"300 K": -141, "600 K": -182, "900 K": -195}, "gap_of_these_bands_eV": 2.72}, "structure": {"cell": {"a": 6.997, "b": 7.328, "c": 12.099, "beta": 124.46}, "sites": [["K", "4e", 0.2713, 0.0683, 0.7505], ["Te", "2a", 0, 0, 0], ["Cl", "4e", 0.1769, 0.0079, 0.2507], ["Cl", "4e", 0.229, 0.7095, 0.0335], ["Cl", "4e", 0.3353, 0.1957, 0.0387]], "relaxed_in": "r²SCAN+rVV10", "starting_structure": "a calculated one from the Materials Cloud three-dimensional crystals database, as copied in the data set Massive Atomic Diversity"}, "ground_state": {"method": "r²SCAN+rVV10", "program": "dft", "energy_above_hull_meV_per_atom": 0, "magnetic_order": "none"}, "notes_on_the_results": {"notes": ["The bands have a gap of 2.72 eV, against a gap of 2.91 eV without spin–orbit coupling.", "Within 0.3 eV of their bottom, the conduction bands have minima at the zone-boundary point k = (0.5, 0, 0) (one valley), at Γ (one valley, 0.07 eV higher), at the zone-boundary point k = (0, 0.5, 0.5) (one valley, 0.09 eV higher), at the zone-boundary point k = (0.5, 0, 0) (one valley, 0.16 eV higher) and further off at other points. Here k is in the reciprocal axes of the conventional cell. Valleys with a barrier of under 15 meV between them count as one. Where two bands cross, the interpolation can make the crossing look like a valley.", "The sums count the calculated bands' states within 1.2 eV of the band edges, with BoltzTraP2's limit on the Fermi function's argument (fd._FD_XMAX) set to 60. For the second set, our script finds the mean squared velocity at each energy in bins of 0.005 meV, on up to eight randomly shifted k-meshes.", "BoltzTraP2 interpolated the bands from 365 k-points that symmetry leaves distinct, and misses further points near the edges by about 1 meV. The crystal's lattice planes lie up to 10.0 Å apart, so each k-point near a band edge was put on a line of 12 across the zone, at right angles to those planes. As a check, the sums were repeated with lines of half as many, and with a Fourier series that is smoother from one line to the next, each time with other random shifts. That changes the given tables of Seebeck coefficients and conductivities by 1% or less, with a coefficient's size taken as at least 86 μV/K and at most 500."]}, "run_times": {"this_property": ["r²SCAN single point (18 atoms, 24 k-points): 9 s on 4 vCPUs (AMD EPYC).", "r²SCAN single point (18 atoms, 72 k-points): 10 s on 16 vCPUs (AMD EPYC).", "r²SCAN single point with band energies, 2 runs (18 atoms, 24 k-points): 9 s (bands at 21 k-points) and 15 s (bands at 54 k-points) on 16 vCPUs (AMD EPYC).", "r²SCAN single point with band energies (18 atoms, 24 k-points, bands at 10 k-points): 18 s on 4 vCPUs (AMD EPYC).", "r²SCAN+SOC single point with band energies, 3 runs (18 atoms, 24 k-points): from 32 s (bands at 5 k-points) to 2.6 min (bands at 156 k-points) on 16 vCPUs (Intel Xeon), summing to 3.8 min.", "r²SCAN+SOC single point with band energies (18 atoms, 24 k-points, bands at 221 k-points): 4.8 min on 16 vCPUs (Intel Xeon).", "BoltzTraP2, band interpolation and Boltzmann transport, 3 runs (18 atoms, 10 bands): from 11 s to 14 s (both of those: 365 irreducible k-points) on 4 vCPUs (AMD EPYC), summing to 36 s.", "BoltzTraP2, band interpolation and search for valleys (18 atoms, 10 bands, 150 irreducible k-points): 2 s on 4 vCPUs (AMD EPYC).", "Together these used 2.5 vCPU-hours."]}}